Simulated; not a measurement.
{"formula": "PrPt5", "space_group": "P6/mmm", "property": "optical response and colour of a metal", "method": {"name": "r²SCAN", "program": "our DFT code", "known_error": "In our tests on 21 metals, its reflectance near 633 nm missed the measured one by 4 percentage points in the median, but by 19 to 28 in copper, TiN and AuAl₂, and in an earlier test by 38 in VN."}, "notes": ["The spectrum is that of independent particles, without local fields or spin–orbit coupling. The free electrons' damping isn't calculated, but taken as 0.1 eV. The transitions between bands are smeared by 0.1 eV, and their lifetimes, which would smooth peaks and dips, are left out.", "A reflectance is a flat surface's at normal incidence, and the colour is that of its mirror reflection in daylight. They and ε are means over polarisations. The film is free-standing and has that mean ε, and the sunlight is AM1.5G. The sphere is far smaller than the wavelength, and a value for a range is a mean over photon energy.", "The 4f electrons of Pr are held in the core, so every transition from or to them is missing.", "The lowest plasmon is taken as the first energy at which ε₁ rises through zero with an ε₂ under 2, or under 5 if that zero is sharp. The strongest peak of energy loss can lie far higher. Over 8 eV ε₁ often grazes zero, so the plasmon can be many eV wide, and another zero could have counted. Its energy hasn't been tested against measurement.", "The remaining notes are on the crystal's structure and ground state.", "Pr is calculated as trivalent, with its 4f electrons held in the core, so their moment and levels are left out. Its PAW file is pslibrary's, regenerated with an added f projector that was set by agreement with VASP.", "The ground state's values with spin–orbit coupling are our DFT code's without it, plus the changes that VASP finds in r²SCAN, since our DFT code can't add it with our PAW files that hold 4f electrons in the core."], "structure": {"cell": {"a": 5.395, "c": 4.41}, "sites": [["Pr", "1a", 0, 0, 0], ["Pt", "2c", "1/3", "2/3", 0], ["Pt", "3g", 0.5, 0, 0.5]], "relaxed_in": "r²SCAN", "starting_structure": "a measured one from the Crystallography Open Database"}, "values": {"unscreened_plasma_energy_of_free_electrons_eV": 5.2, "least_unscreened_plasma_energy_over_polarisations_eV": 4.57, "polarisation_of_plasmon_and_onset": "along c", "lowest_plasmon_eV": 9.5, "interband_onset_eV": null, "reflectance_percent": {"450 nm": 59, "550 nm": 67, "633 nm": 64, "650 nm": 64}, "permittivity_at_633_nm": {"ε1": -7.6, "ε2": 25}, "interband_ε2": {"0.5 eV": 52, "0.75 eV": 40, "1 eV": 53, "1.25 eV": 38, "1.5 eV": 31, "2 eV": 25, "3 eV": 15, "5 eV": 7.2}, "plasmonic_quality_−ε1/ε2_at_633_nm": 0.3, "colour_CIELAB": {"L*": 85, "a*": -3, "b*": 5, "C*": 6}, "sunlight_absorbed_by_an_opaque_piece_percent": 34, "daylight_through_a_10_nm_film_percent": 19, "width_of_hyperbolic_range_eV": 0.0, "absorption_of_a_small_sphere_in_water_um2_per_um3": {"400 to 700 nm": 13, "700 to 1350 nm": 4.0}, "mean_interband_ε2_from_800_to_2500_nm": 42}, "ground_state": {"method": "r²SCAN", "program": "our DFT code", "energy_above_hull_meV_per_atom": 0, "magnetic_order_without_4f_moments": "none"}, "notes_on_the_results": {"notes": ["The free electrons' plasma energy is 5.20 eV (4.6 across c and 6.3 along c). The plasmon is given for light polarised along c, where the crystal conducts best. That polarisation's ε₁ first rises through zero at 6.42 eV, but with an ε₂ of 3.1 that is too damped to count as a plasmon. With such a loss a zero counts only if its width is under a fifth of its energy, and this one's width is 2.48 eV. The lowest zero that is sharp, or has little loss, is the plasmon at 9.50 eV.", "For light polarised along c, the ε₂ of the transitions between bands is already over 1 at 0.3 eV, the lowest energy that is looked at, so no onset is given. A clear window, in which it stays under 1 just above the plasmon, is looked for only where the plasmon lies under 5 eV.", "At 633 nm, by axis, ε is 0.56 + 25i across c and −24 + 26i along c. Depending on the polarisation, it reflects 57% across c and 77% along c, a contrast of 20 points.", "The absorption of a small sphere of it in water has no strong, clear peak between 0.5 and 5 eV, but rises to 75 μm² per μm³ by 5 eV. The sphere's plasmon needs ε₁ near −3.5 and a small ε₂.", "From 6.43 eV to 7.07 eV, ε₁ is negative for one polarisation and positive for another, and that is the widest of several such stretches. But to count as hyperbolic it has to be larger in size than ε₂ in both, and no such range is 0.05 eV wide. Within that stretch it comes nearest at 6.88 eV, where ε is −0.98 + 4.3i across c and 1.1 + 4.3i along c."]}, "run_times": {"this_property": ["Our DFT code, r²SCAN single point with independent-particle optics (6 atoms, 640 k-points, 63 empty bands): 12 min on 4 vCPUs (AMD EPYC)."]}}